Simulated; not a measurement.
{"formula": "Sr2MgAg3Sb4", "space_group": "P-4m2", "property": "plasma frequency and Fermi velocity", "method": {"name": "r²SCAN+rVV10", "program": "The DFT code and BoltzTraP2 26.3.1", "known_error": "In our tests on 28 metals, its plasma frequencies missed the measured ones by 13% in the median and were mostly too high, most of all in the magnets Fe and FeSn, at 1.7 and 2.6 times the measured."}, "notes": ["BoltzTraP2 interpolated the bands from 3360 irreducible k-points. The sums over the Fermi surface are at 300 K, without spin–orbit coupling. The plasma frequency is Drude's, unscreened. All electrons are taken to have one mean free path λ, which isn't calculated. Correlations that make electrons heavier are left out."], "values": {"plasma_frequency_eV": 4.32, "rms_fermi_velocity_1e5_m_per_s": 12.4, "resistivity_times_mean_free_path_1e-16_ohm_m2": 36.5, "lowest_plasma_frequency_eV": 0.38, "highest_plasma_frequency_eV": 5.28, "resistivity_times_mean_free_path_along_best_axis_1e-16_ohm_m2": 24.6, "resistivity_times_mean_free_path_along_worst_axis_1e-16_ohm_m2": null}, "structure": {"cell": {"a": 4.729, "c": 11.802}, "sites": [["Sr", "2g", 0, 0.5, 0.2629], ["Mg", "1a", 0, 0, 0], ["Ag", "1b", 0.5, 0.5, 0], ["Ag", "2g", 0, 0.5, 0.6342], ["Sb", "1c", 0.5, 0.5, 0.5], ["Sb", "1d", 0, 0, 0.5], ["Sb", "2g", 0, 0.5, 0.8613]], "relaxed_in": "r²SCAN+rVV10", "starting_structure": "a calculated one from the Alexandria database"}, "ground_state": {"method": "r²SCAN+rVV10", "program": "dft", "energy_above_hull_meV_per_atom": 51, "magnetic_order": "none"}, "notes_on_the_results": {"notes": ["The plasma frequency is 5.28 eV in the ab plane and 0.38 along c, with a root mean square of 4.32. On their own k-mesh, these sums have 0.12 states per eV and atom at the Fermi level.", "The resistivity times λ is 24.6 × 10⁻¹⁶ Ω m² in the ab plane and 1100 along c, with a harmonic mean of 36.5. A product of over 999 isn't given as a value, since it is only rough, and the k-mesh's noise can make it far too low."]}, "run_times": {"this_property": ["r²SCAN+rVV10 single point with band energies, 13 runs (10 atoms, 196 k-points): from 10 s (bands at 40 k-points) to 76 s (bands at 1,260 k-points) on 16 vCPUs (AMD EPYC), summing to 9.2 min.", "BoltzTraP2, band interpolation and Boltzmann transport, 5 runs (10 atoms, 3 bands): from 4 s (216 irreducible k-points) to 12 s (1,260 irreducible k-points) on 4 vCPUs (Intel Xeon), summing to 32 s.", "BoltzTraP2, band interpolation and Boltzmann transport (10 atoms, 3 bands, 3,360 irreducible k-points): 49 s on 32 vCPUs (Intel Xeon).", "Together these used 2.9 vCPU-hours."]}}